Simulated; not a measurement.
{"step": "Si–H → H in one of that atom's back bonds, in a cell of charge −1", "site": "a dangling bond on Si, backed by three Si (a model of the Pb1 centre)", "place": "1.0 Å into the Si from interface 1, Si(001) under SiO₂", "stack": "SiO₂ on Si(001) (model 3)", "series": ["H that leaves one passivated site, to end in a back bond (at H109, a dangling bond on Si, backed by three Si (a model of the Pb1 centre)) in a stack of SiO₂ on Si(001) (model 3), by the charge", "the step X–H → H in one of that atom's back bonds, in a cell of charge −1 (X is the site's own atom), at the dangling bonds in a stack of SiO₂ on Si(001) (model 3)", "X–H → H in one of that atom's back bonds, in a cell of charge −1 (X is the site's own atom), at the dangling bond that H109 leaves in a stack of SiO₂ on Si(001) (model 3), and in stacks of the same bonding, by the channel's share of Ge"], "model": "The clean cell has 208 atoms and is 10.9 × 10.9 Å in the plane. It repeats 18 Å of Si and 12 Å of amorphous SiO₂, with no vacuum. In the plane the Si has r²SCAN's lattice constant (a = 5.444 Å). The film is one small, fully bonded network of about 2.2 g/cm³, which stands in for the glass. The channel's atoms with one, two and three bonds to O number 2, 5 and 2 at interface 1, and 2, 5 and 0 at interface 2. The cell is one of 48 networks that were annealed by switching bonds under a model of springs, with six H atoms on chosen sorts of site. The learned potential PET-MAD relaxed the lowest, and r²SCAN chose among eight for a low energy, a clean gap, a small field in the channel and a usual density. The cell was aged until 47 anneals and pushes with PET-MAD proposed nothing that r²SCAN put 0.01 eV lower. r²SCAN then relaxed its atoms and its period. A real interface has many local structures, and this is only one. The disorder of so small a cell leaves a built-in field of about 0.5 V/nm in the film, in HSE06, which shifts its levels with depth.", "method": "Plane-wave PAW DFT in our DFT code, with waves that fade out about a cutoff of 510 eV and end at 561, the one k-point (¼, ¼, ¼) and 0.01 eV of Gaussian smearing. A model of springs sketched routes for this step, with its possible partners and the sides from which they meet. PET-MAD and another learned potential followed those, and proposed 4 routes. The meta-GGA r²SCAN took a single point at each one's top, and relaxed the ends of each, with all atoms free in a fixed lattice. It ran a climbing-image nudged elastic band of five inner images on 1 of them. The values in the screened hybrid HSE06 and the double range-separated hybrid HISS are single points on r²SCAN's structures. A charge's periodic images are removed by this study's own solution of Komsa and Pasquarello's model for layered dielectrics. A band edge is the bulk's in the same functional, lined up by the potential in its layer. Every functional's start, top and end were solved with a search for lower electronic states. This is one step at one site of one model, and another mechanism can be lower. The energies have no vibrations, tunnelling or temperature.", "known_errors": "Against 10 measured activation energies of H₂'s reaction with dangling bonds and of the H's loss, with zero-point terms, HSE06 was 0.35 eV off on average (16% of their size). That missed our marks, but beat predicting no change between like cases. The others' mean misses were: HISS 0.36 eV (17%), r²SCAN 0.39 eV (18%). At the Si and Ge of a channel, its barriers counted from H₂ in the gas were on average 0.33 eV too low (21%), and its energies to free an H atom 0.48 eV too high (18%). Some of the measured barriers count from H₂ dissolved in the oxide, which could move that first error by 0.1 eV (6%) either way. Those are all in Si, SiGe, SiC or SiO₂, and no other material's, passivant's or step's energy was checked. This stack's HSE06 barrier for holes from Si into amorphous SiO₂, as a mean over its interfaces, is 0.69 eV (15%) under the median of 4 laboratories' measurements. This stack's HSE06 barrier for electrons from the valence edge of Si into amorphous SiO₂, as a mean over its interfaces, is 0.55 eV (13%) under the median of 2 laboratories' measurements. In 162 cases drawn at random, a wider search from another seed found a top over 0.1 eV lower in r²SCAN for 11, by up to 1.05 eV (65% of its barrier). In 124 cases, VASP's r²SCAN barrier on the same structures differed by 0.01 eV on average (0.9%).", "notes": ["The hybrids' values are single points on r²SCAN's path.", "In HSE06, HISS and r²SCAN throughout the step a carrier stays in the stack's own bands, or on atoms further from the site, so the reacting atoms have another charge than the cell's, and the energies have no correction."], "conventions": "The reaction energy is the end's less the start's. Each is this route's own local minimum, with the reactants or the products side by side, and their lowest form can lie well under it. Atoms keep their numbers in the clean stack, but for added ones and the site's own H, which follow those, and z runs across the layers. Each near atom is given in one periodic image, so a bond may cross the cell's edge. An IAO charge is an atom's charge in our DFT code's intrinsic atomic orbitals. This thin cell's gap is wider than the bulk's, so it can hold a carrier on atoms that it would leave in a thick layer.", "bonds_in_r²SCAN": {"broken": ["Si97–Si102"], "formed": ["Si97–H209"]}, "barrier_eV": {"HSE06": 1.96, "HISS": 2.11, "r²SCAN": 1.92}, "reverse_barrier_eV": {"HSE06": 0.05, "HISS": 0.09, "r²SCAN": 0.04}, "reaction_energy_eV": {"HSE06": 1.91, "HISS": 2.03, "r²SCAN": 1.87}, "agreement_of_the_functionals": {"spread_of_the_barrier": "0.19 eV, or 10% of HSE06's barrier", "all_give_the_reaction_energy_one_sign": true}, "paths": {"r²SCAN": {"distance_along_it_angstrom": [0.0, 0.31, 0.75, 1.12, 1.49, 1.9, 2.52], "uncorrected_energy_eV": [0.0, 0.03, 0.33, 0.93, 1.67, 1.92, 1.87], "lengths_angstrom": {"Si97–Si102": [2.33, 2.32, 2.29, 2.37, 2.62, 2.91, 3.2], "Si97–H209": [2.98, 2.86, 2.49, 2.14, 1.87, 1.66, 1.55]}}}, "hydrogen's_vibrations_in_r²SCAN": {"moving_atoms_with_all_others_held": ["H209"], "harmonic_modes_per_cm": {"start": [607, 667, 2243], "top": [652, 788, 1786], "end": [717, 768, 1843]}, "note": "The top's unstable mode needs atoms that are held here, so it isn't among these, and the top's zero-point term keeps a mode too many.", "zero_point_energy_to_add_eV": {"barrier": {"H": -0.018, "D": -0.013}, "reverse_barrier": {"H": -0.006, "D": -0.004}, "reaction_energy": {"H": -0.012, "D": -0.008}}}, "rates": {"about": "Estimates as (kT/h) exp(−barrier/kT), with any zero-point term above, and with no entropy or tunnelling. They are for atoms that already lie as at that end, so the supply of a reactant isn't in them. A barrier under 0.15 eV has none, nor has a path with no top between its ends, or an end that is held or that lies over a dip. The isotope ratio is from the harmonic partition functions of the modes above. An error of 0.1 eV is a factor of 18 at 125 °C, and of 6 at 400 °C.", "forward at 125 °C": {"log10_per_second": {"HSE06": -11.7, "HISS": -13.6, "r²SCAN": -11.2}, "spread_in_decades": 2.4, "rate_over_that_with_D_for_every_moving_H": 1.2}, "forward at 400 °C": {"log10_per_second": {"HSE06": -1.4, "HISS": -2.5, "r²SCAN": -1.1}, "spread_in_decades": 1.4, "rate_over_that_with_D_for_every_moving_H": 1.1}}, "electrons_in_HSE06": {"gap of Si, eV": 1.13, "start": {"iao_charges": {"H209": -0.07, "Si102": -0.01, "Si97": 1.44}, "hirshfeld_spins": {"Si40": 0.02, "Si46": 0.02, "Si55": 0.02, "Si56": 0.02}}, "top": {"iao_charges": {"H209": -0.12, "Si102": -0.09, "Si97": 1.6}, "hirshfeld_spins": {"Si55": 0.02, "Si40": 0.02, "Si46": 0.02, "Si56": 0.02}}, "end": {"iao_charges": {"H209": -0.19, "Si102": -0.04, "Si97": 1.65}, "hirshfeld_spins": {"Si102": 0.02, "Si55": 0.01, "Si56": 0.01, "Si64": 0.01}}}, "ends_in_r²SCAN": {"start": [{"atom": "H209", "bonds_angstrom": {"Si102": 1.476}}, {"atom": "Si102", "bonds_angstrom": {"H209": 1.476, "Si91": 2.335, "Si97": 2.335, "Si94": 2.347}, "bond_angles_degrees": [100.4, 108.6, 109.4, 110.6, 113.5, 113.7]}, {"atom": "Si97", "bonds_angstrom": {"O107": 1.618, "O197": 1.623, "O108": 1.629, "Si102": 2.335}, "bond_angles_degrees": [97.1, 106.1, 106.4, 112.5, 117.3, 117.6]}], "end": [{"atom": "H209", "bonds_angstrom": {"Si97": 1.553, "Si102": 1.732}, "bond_angles_degrees": [153.4]}, {"atom": "Si102", "bonds_angstrom": {"H209": 1.732, "Si91": 2.335, "Si94": 2.348}, "bond_angles_degrees": [91.6, 99.3, 108.1]}, {"atom": "Si97", "bonds_angstrom": {"H209": 1.553, "O107": 1.587, "O197": 1.603, "O108": 1.605}, "bond_angles_degrees": [99.8, 100.6, 107.3, 109.6, 117.8, 122.9]}]}, "near_atoms_in_r²SCAN_angstrom": {"start": {"H209": [-0.92, 0.69, 0.37], "Si102": [-0.52, 0.31, -1.0], "Si97": [1.08, -1.32, -0.54], "O197": [0.56, -2.1, 0.79], "O108": [2.59, -0.73, -0.52], "O107": [1.32, -2.46, -1.66], "Si91": [0.47, 2.06, -2.19], "O177": [0.92, -0.75, 2.94], "Si138": [0.28, -2.11, 2.37], "Si94": [-2.25, -0.66, -2.25], "O152": [-3.08, 1.12, 1.14], "O191": [-1.08, 3.1, 1.18], "O173": [-1.31, -2.17, 2.74], "Si90": [3.3, -0.36, -2.02], "Si125": [-2.65, 2.69, 1.35], "Si101": [-3.36, -2.18, -0.85], "Si81": [1.82, 0.72, -3.55], "O171": [-3.88, -1.34, 0.45], "Si89": [0.25, -3.47, -2.39], "Si86": [-1.03, -2.02, -3.71], "Si123": [-4.32, 0.07, 1.11], "H106": [3.36, -3.66, -0.15], "Si88": [-0.97, 3.46, -3.45], "Si85": [-3.66, 0.83, -3.43]}, "top, those over 0.1 Å from the start": {"H209": [0.0, 0.0, 0.0], "Si102": [-0.98, 0.83, -0.95], "Si97": [1.0, -1.24, -0.47], "O108": [2.49, -0.61, -0.52], "O107": [1.09, -2.21, -1.73], "O152": [-3.09, 1.11, 1.28], "O191": [-1.05, 3.13, 1.28]}, "end, those over 0.1 Å from the start": {"H209": [0.18, -0.13, -0.31], "Si102": [-1.06, 0.9, -0.93], "Si97": [1.15, -1.34, -0.4], "O197": [0.63, -2.21, 0.84], "O107": [1.12, -2.22, -1.72], "O152": [-3.11, 1.12, 1.33], "O191": [-1.05, 3.16, 1.3]}}, "other_routes_in_r²SCAN": ["Its end relaxed to the start's bonds, or most of the way.", "Its end relaxed to the start's bonds, or most of the way."], "run_times": ["r²SCAN relaxation in our DFT code (208 atoms): 37 s on 16 vCPUs (AMD EPYC).", "r²SCAN single point with a search for lower states in our DFT code, 4 runs (208 atoms): 67 to 489 s each on 16 vCPUs (AMD EPYC, Intel Xeon).", "sketches of the reaction's routes from a model of springs: 4 s on 2 vCPUs (Intel Xeon).", "searches for saddles and their ends with a learned potential, and not DFT (208 atoms): 10 s on one shared H100.", "r²SCAN single point in our DFT code, 4 runs (208 atoms): 45 to 178 s each on 16 vCPUs (AMD EPYC, Intel Xeon).", "r²SCAN relaxation of a reaction's end in our DFT code, 7 runs (208 atoms): 99 to 374 s each on 16 vCPUs (AMD EPYC, Intel Xeon).", "search of the reaction's routes with the learned potential PET-MAD (208 atoms): 699 s on 16 vCPUs (AMD EPYC).", "r²SCAN elastic band in our DFT code (208 atoms): 1,254 s on 16 vCPUs (AMD EPYC).", "HSE06 single point with a search for lower states in our DFT code, 4 runs (208 atoms): 27 to 31 s each on one H100.", "HISS single point with a search for lower states in our DFT code, 3 runs (208 atoms): 40 to 44 s each on one H100.", "HISS single point with a search for lower states in our DFT code (208 atoms): 1,195 s on 16 vCPUs (Intel Xeon 6975P-C).", "r²SCAN displacements of hydrogen in our DFT code, 3 runs (208 atoms): 188 to 731 s each on 16 vCPUs (AMD EPYC, Intel Xeon)."]}